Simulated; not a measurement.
{"subject": "Diffusion of one Mo adatom on Cu(100) with a quarter monolayer of S", "series": ["Adatoms on Cu(100) with a quarter monolayer of S, in which the adatom changes", "Mo adatoms on Cu(100), with a quarter monolayer of an adsorbate, in which the adsorbate changes"], "substrate": "The cell has Cu₈₀S₄ and one adatom, in 10.07 × 10.07 Å at 90°, and is 24.2 Å high. It was cut from the fcc crystal (a = 3.561 Å in r²SCAN+rVV10), with close-packed rows along x, and its lowest 32 atoms are held. The added element's arrangement is a chosen model, p(2×2) and begun in the fourfold hollows, and wasn't compared with others, such as mixed, clustered or misfitted ones. The clean slab was relaxed in each semilocal method, also from one random shake, which found nothing lower by over 0.02 eV. No other reconstruction was tried, whatever the real face does.", "method": {"r²SCAN+rVV10": "Plane-wave PAW in the DFT code, with a cutoff of 450 eV (the middle of a smooth one), 3 × 3 k-points centred on Γ, Gaussian smearing of 0.15 eV extrapolated to zero, and a dipole correction. Spin is collinear, with a free moment. Each site and saddle is converged to 0.03 eV/Å on DFT's own forces, and each saddle's DFT curvature along its path is negative or nearly zero, unless a doubt says otherwise. Forces had an SCF tolerance of 1e-6 eV an atom, which is looser than the default. Each energy had the default, and the program's search for lower electronic states.", "PBEsol": "Converged in the same way at its own lattice constant (+0.1%), with a cutoff of 420 eV. Its points began at r²SCAN+rVV10's, and it had no search of its own for other sites or paths.", "RPBE": "Converged in the same way at its own lattice constant (+3.2%), with a cutoff of 420 eV. Its points began at r²SCAN+rVV10's, and it had no search of its own for other sites or paths.", "search": "The learned potential PET-MAD-S v1.6.0 and then PET-OMat-S v1.0.0, corrected to this case's 61 r²SCAN+rVV10 points, proposed the structures. From 10 unlike places it found 4 sites and traced 7 paths between sites. Exchange with the surface's atoms isn't covered. Every energy here is DFT's, but which sites a saddle joins, and the stability of each point in other directions, rest on that corrected potential.", "left_out": "The energies have no zero-point or thermal part, and no spin–orbit coupling. The cell is neutral, and the surface has no defects but those named."}, "known_errors": ["No measurement on a strained, capped, alloyed or partly covered metal was compared. Against 87 measured barriers on flat faces, mostly of metals, r²SCAN+rVV10's median error is 26% (0.08 eV), more often too high than too low, which misses our mark of 20%. Between cases that share an adatom or a substrate and differ by over 0.1 eV, it has the right order in 169 of 186 pairs, with a mean error of 47% of the mean difference. The measurements have errors too, and those of different laboratories sometimes differ severalfold. On the 67 that all three have, the median errors are 25% in r²SCAN+rVV10, 26% in PBEsol and 19% in RPBE.", "Against 26 measured adsorption energies of metal atoms, nearly all on metals, r²SCAN+rVV10's median error is 26% (0.53 eV; always guessing the measured median gives 15%), and it binds too strongly in 21. That misses our mark of 10%.", "A harder search from other starts, begun on another potential, was made for 24 random cases of this sort. It changed none of 31 barriers by over 0.03 eV, and 2 more had a value in only one of the searches. Rearranged structures are only met by chance, and it met one over 0.1 eV below the usual search's lowest in 1 of those cases. In one its lowest site was 1.6 eV (20%) higher.", "In 15 random cases on flat metals, two more layers with a finer k-mesh and more vacuum changed barriers by a mean of 0.01 eV (2% of their mean size) and at most 0.03 eV, and adsorption energies by a mean of 0.04 eV (1% or less of their mean size) and at most 0.14 eV. In 1 case the larger cell gave no barrier. In one more the two cells' lowest sites were unlike structures, 2.8 eV apart.", "In 11 random cases on flat metals, a wider cell changed barriers by a mean of 0.01 eV (3% of their mean size) and at most 0.07 eV, and adsorption energies by a mean of 0.04 eV (1% of their mean size) and at most 0.11 eV. In one more the two cells' lowest sites were unlike structures, 1.1 eV apart."], "meanings": "An adsorption energy is from the clean slab and the free atom, and is negative where the atom binds. A barrier for hopping is the highest saddle on the lowest route that was found from the adatom's lowest site to a copy of it, less that site's energy. A structure counts as rearranged, and not as a site, if an atom of the slab has left its place, or if the adatom lies over 2 Å below where it would touch the slab from above (by covalent radii). The capping S isn't counted in that height, so a site may lie between the caps or under them. At a site the S may have moved to the next hollow, but not off the slab.", "doubts": ["Some of these results are doubtful; see the notes after them."], "energies_eV": {"barrier for hopping, in the easiest direction": {"r²SCAN+rVV10": 0.804, "PBEsol": 0.863, "RPBE": 0.648}, "adsorption energy": {"r²SCAN+rVV10": -3.484, "PBEsol": -4.299, "RPBE": -3.068}, "adsorption energy in the rearranged structure": {"r²SCAN+rVV10": -3.548}}, "agreement_between_methods": ["The barrier for hopping spans 0.215 eV among these 3 methods, or 28% of their mean size.", "The adsorption energy spans 1.231 eV among these 3 methods, or 34% of their mean size.", "They agree on the sign of each energy that more than one of them gives."], "rates_per_second": {"about": "At 25, 100, 250 and 400 °C, for crossing one copy of that saddle from the site that its barrier counts from, by transition-state theory with no tunnelling or recrossing. Every method takes r²SCAN+rVV10's prefactors, which treat the adatom alone, on a held slab, as a quantum harmonic oscillator. The prefactors haven't been checked against measurements, and an error of 0.1 eV in a barrier changes a rate 49-fold at 25 °C and 5.6-fold at 400 °C.", "hopping, in the easiest direction": {"prefactor": "2.7e12, 2.7e12, 2.7e12, 2.7e12 (from vibrations of 2.9, 4.0 and 5.4 THz at the site, and 4.2 and 5.6 THz across the saddle)", "r²SCAN+rVV10": "6.9e-2, 3.7e1, 4.8e4, 2.6e6", "PBEsol": "7.0e-3, 6.0e0, 1.3e4, 9.3e5", "RPBE": "3.0e1, 4.8e3, 1.5e6, 3.8e7", "fastest_over_slowest": "4.3e3, 8.0e2, 1.2e2, 41"}}, "routes_in_r²SCAN+rVV10": {"barrier for hopping, in the easiest direction": "Routes of this height span the whole plane. On the corrected potential one of them has 6 moves, of 1.2, 1.2, 1.3, 1.2, 1.2 and 1.2 Å, and advances by (5.0, 0.0) Å."}, "sites_and_saddles_in_r²SCAN+rVV10": {"lowest site": {"place": "a fourfold hollow", "nearest_neighbours_A": "2 S at 2.44, 4 Cu at 2.65", "height_over_the_clean_slab's_outermost_atom_A": 0.55, "most_displaced_atom_of_the_slab": "S, by 0.19 Å", "adatom's_Bader_charge_e": 0.79, "adatom's_Hirshfeld_moment_muB": 3.1, "cell's_moment_muB": 3.35, "change_in_the_work_function_eV": -0.65, "atoms_around_the_adatom_A": "Mo 0.00 0.00 0.00; S 0.00 -2.41 -0.39; S 0.00 2.41 -0.39; Cu -1.31 1.25 -1.93; Cu -1.31 -1.25 -1.93; Cu 1.32 1.25 -1.93; Cu 1.32 -1.25 -1.93; Cu 0.00 0.00 -3.70"}, "saddle of the hop": {"energy_over_the_lowest_site_eV": 0.804, "nearest_neighbours_A": "1 S at 2.29, 1 S at 2.39, 1 Cu at 2.46, 1 Cu at 2.71", "height_over_the_clean_slab's_outermost_atom_A": 0.68, "most_displaced_atom_of_the_slab": "S, by 2.63 Å, with its neighbours 1 Cu at 2.34, 1 Cu at 2.36, 1 Mo at 2.39, 1 Cu at 2.43, 1 Cu at 2.46 Å", "adatom's_Bader_charge_e": 0.95, "adatom's_Hirshfeld_moment_muB": 2.71, "cell's_moment_muB": 2.99, "change_in_the_work_function_eV": -0.61, "adatom's_rough_share_of_the_motion_along_the_path": 0.61, "atoms_around_the_adatom_A": "Mo 0.00 0.00 0.00; S 1.33 1.86 -0.11; S 1.32 -1.93 -0.47; Cu 0.15 -0.85 -2.30; Cu 0.13 1.77 -2.05; Cu -2.28 -0.79 -1.99; Cu 2.67 -0.79 -1.99; Cu -2.33 1.76 -1.99; S -3.57 0.46 -0.61; Cu 2.68 1.77 -1.95; Cu 0.15 -3.30 -2.00; Cu -1.11 0.51 -3.84; Cu 1.45 0.50 -3.84"}, "other site 1": {"energy_over_the_lowest_site_eV": 0.363, "nearest_neighbours_A": "1 S at 2.25, 2 S at 2.28, 1 Cu at 2.30", "height_over_the_clean_slab's_outermost_atom_A": 0.31, "most_displaced_atom_of_the_slab": "S, by 1.90 Å, with its neighbours 1 Cu at 2.27, 1 Mo at 2.28, 1 Cu at 2.43 Å", "adatom's_Bader_charge_e": 1.23, "adatom's_Hirshfeld_moment_muB": 0.0, "change_in_the_work_function_eV": -0.23, "atoms_around_the_adatom_A": "Mo 0.00 0.00 0.00; S 1.59 1.59 0.13; S 0.90 -2.06 0.38; S -2.06 0.90 0.38; Cu -0.03 -0.03 -2.30; Cu 0.11 2.45 -1.61; Cu 2.45 0.11 -1.61; Cu -2.47 -0.11 -1.61; Cu -0.11 -2.47 -1.61; Cu -2.43 2.39 -1.50; Cu 2.39 -2.43 -1.50; Cu -2.58 -2.59 -1.63; Cu -1.34 1.35 -3.54; Cu 1.35 -1.34 -3.54; Cu 1.34 1.34 -3.55; Cu -1.41 -1.41 -3.51; Cu 2.64 2.64 -1.60"}, "rearranged structure": {"energy_over_the_lowest_site_eV": -0.064, "nearest_neighbours_A": "1 S at 2.39, 2 S at 2.46, 2 Cu at 2.63, 2 Cu at 2.71", "height_over_the_clean_slab's_outermost_atom_A": 0.54, "most_displaced_atom_of_the_slab": "S, by 2.62 Å, with its neighbours 1 Cu at 2.31, 1 Cu at 2.36, 1 Cu at 2.40, 1 Cu at 2.41, 1 Mo at 2.46 Å", "adatom's_Bader_charge_e": 0.98, "adatom's_Hirshfeld_moment_muB": 2.45, "cell's_moment_muB": 2.69, "change_in_the_work_function_eV": -0.62, "atoms_around_the_adatom_A": "Mo 0.00 0.00 0.00; S 2.36 0.00 -0.36; S -0.27 2.43 -0.34; S -0.27 -2.43 -0.34; Cu 1.13 1.33 -1.97; Cu 1.13 -1.33 -1.97; Cu -1.52 -1.23 -1.87; Cu -1.52 1.23 -1.87; Cu -0.20 0.00 -3.67"}}, "clean_surface": {"work_function_eV": {"r²SCAN+rVV10": 5.3, "PBEsol": 5.19, "RPBE": 5.06}}, "free_atom": {"moment_muB": {"r²SCAN+rVV10": 6.0, "PBEsol": 6.0, "RPBE": 6.0}}, "notes_on_the_results": {"doubts": ["The search met a structure in which the atom has gone beneath the surface, or displaced or reacted with its atoms, and which is 0.06 eV lower in r²SCAN+rVV10. So any barriers are those of a metastable adatom, and the barrier to that structure, which wasn't calculated, may be lower.", "The methods give the adatom unlike spins at its lowest site, with 3.1 μB in r²SCAN+rVV10, 1.8 μB in PBEsol and 2.5 μB in RPBE."]}, "run_times": ["r²SCAN+rVV10 relaxation of a bulk metal in the DFT code (1 atoms): 8 s on 8 vCPUs (AMD EPYC).", "r²SCAN+rVV10 relaxation of a clean slab (84 atoms): 412 s on 16 vCPUs (AMD EPYC).", "search for sites and paths on the learned potential PET-MAD-S v1.6.0 (85 atoms): 364 s on 8 vCPUs (AMD EPYC).", "r²SCAN+rVV10 single points that steer the search in the DFT code, 11 runs (85 atoms): 119 to 665 s each on 16 vCPUs (AMD EPYC, AMD EPYC 9755, Intel Xeon).", "search for sites and paths on the learned potential PET-OMat-S v1.0.0, corrected to the DFT points so far, 5 runs (85 atoms): 273 to 526 s each on 8 vCPUs (AMD EPYC, Intel Xeon).", "r²SCAN+rVV10 points that settle a minimum, and its search for lower states, in the DFT code, 4 runs (85 atoms): 518 to 2,066 s each on 16 vCPUs (AMD EPYC, Intel Xeon).", "r²SCAN+rVV10 points that settle a saddle, and its search for lower states, in the DFT code, 6 runs (85 atoms): 710 to 2,069 s each on 16 vCPUs (AMD EPYC, AMD EPYC 9755, Intel Xeon).", "r²SCAN+rVV10 single point of a clean slab, with the search for lower states, in the DFT code (84 atoms): 518 s on 16 vCPUs (AMD EPYC).", "r²SCAN+rVV10 states of a free atom in the DFT code (1 atoms): 25 s on 8 vCPUs (AMD EPYC).", "r²SCAN+rVV10 single points for the adatom's vibrations in the DFT code, 2 runs (85 atoms): 823 to 937 s each on 16 vCPUs (Intel Xeon).", "PBEsol relaxation of a bulk metal in the DFT code (1 atoms): 7 s on 8 vCPUs (AMD EPYC).", "PBEsol relaxation of a clean slab, 2 runs (84 atoms): 27 to 349 s each on 16 vCPUs (AMD EPYC).", "PBEsol single point of a clean slab, with the search for lower states, in the DFT code (84 atoms): 480 s on 16 vCPUs (AMD EPYC).", "PBEsol states of a free atom in the DFT code (1 atoms): 10 s on 8 vCPUs (AMD EPYC).", "PBEsol points that settle a minimum, and its search for lower states, in the DFT code (85 atoms): 484 s on 16 vCPUs (Intel Xeon 6975P-C).", "PBEsol points that settle a saddle, and its search for lower states, in the DFT code, 3 runs (85 atoms): 886 to 1,400 s each on 16 vCPUs (Intel Xeon, Intel Xeon 6975P-C).", "RPBE relaxation of a bulk metal in the DFT code (1 atoms): 6 s on 8 vCPUs (AMD EPYC).", "RPBE relaxation of a clean slab, 2 runs (84 atoms): 31 to 368 s each on 16 vCPUs (AMD EPYC).", "RPBE single point of a clean slab, with the search for lower states, in the DFT code (84 atoms): 488 s on 16 vCPUs (AMD EPYC).", "RPBE states of a free atom in the DFT code (1 atoms): 9 s on 8 vCPUs (AMD EPYC).", "RPBE points that settle a minimum, and its search for lower states, in the DFT code (85 atoms): 314 s on 16 vCPUs (AMD EPYC).", "RPBE points that settle a saddle, and its search for lower states, in the DFT code, 3 runs (85 atoms): 462 to 1,269 s each on 16 vCPUs (AMD EPYC, Intel Xeon, Intel Xeon 6975P-C)."]}